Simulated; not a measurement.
{"formula": "LaCu4AsP2", "space_group": "P4/nmm", "property": "Bader charges", "method": {"name": "r²SCAN, with Bader's analysis of the density", "program": "our DFT code", "known_error": "In our tests on over 100 crystals, our DFT code's and VASP's mean charges of an element differed by 0.01 e in the median, and by about 0.3 e at most, in perchlorates, where our DFT code's match a calculation with all the electrons."}, "notes": ["A Bader charge is not an oxidation state: in a salt it's usually smaller, and in an alloy it also counts how the atoms share the space.", "Our own script averages the atoms' charges, and gives any maximum of the density on a bond between two like atoms of a non-metal or metalloid to those atoms.", "Electrons between the atoms, as in an electride, count as an atom's unless the density has a maximum there."], "structure": {"origin_choice": 2, "cell": {"a": 5.879, "c": 7.377}, "sites": [["La", "2c", 0.25, 0.25, 0.0267], ["Cu", "8j", 0.0263, 0.0263, 0.6822], ["As", "2c", 0.25, 0.25, 0.4643], ["P", "4f", 0.75, 0.25, 0.1549]], "relaxed_in": "r²SCAN", "starting_structure": "a calculated one, made by putting other elements into a structure from the Materials Project or the Crystallography Open Database and relaxing it with the learned potential PET-OMat"}, "values": {"mean_charges_e": {"La": 1.56, "Cu": 0.19, "As": -0.71, "P": -0.8}, "mean_basin_volumes_Å3": {"La": 19.9, "Cu": 12.8, "As": 19.3, "P": 18.6}}, "ground_state": {"method": "r²SCAN", "program": "our DFT code", "energy_above_hull_meV_per_atom": 39, "magnetic_order": "none"}, "run_times": {"this_property": ["Our DFT code, r²SCAN single point with Bader charges (16 atoms, 360 k-points): 43 s on 4 vCPUs (AMD EPYC)."]}}